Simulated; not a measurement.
{"material": "amorphous SiO₂/largely crystalline HfO₂ with an oxide layer of 50% Ca and 50% Sr", "family": "dipole layers between amorphous silica and largely crystalline hafnia", "design": {"dopant": "Sr", "codopant": "Ca", "share": 50}, "added_cations_1e14_per_cm2": {"Ca": 3.63, "Sr": 3.63}, "method": "Learned potentials made this structure. NEP89 quenched the two films, and PET-MAD relaxed them, and then, with every mass set to 25 u, melted the middle of the stack at 5000 K, held it at 3200 K for 4.5 ps, cooled it to 1400 K in 9 ps and then to 100 K, and relaxed it. r²SCAN at 500 eV (PAW, Γ point, dipole correction) then relaxed it for up to 12 steps, towards 0.12 eV/Å. Atoms tagged 0 stayed where the potentials put them, and those tagged 2 moved as one body. The undoped stacks' and crystalline oxides' values were calculated beforehand in the DFT code, with the same PAW files. A threshold shift is the vacuum step of a blank, which is the same stack with a layer of HfO₂, less this stack's.", "check_against_measurements": "This method missed its check: for six elements, differences between mean shifts were 0.32 V off, where 0.25 was allowed and predicting no change gives 0.44. That supports a large change's direction, and not its size. The other quantities are unchecked. No measured shift was compared for Ca. Measured with Sr alone, in other stacks: the most negative of five caps of unknown dose (Kirsch et al., Applied Physics Letters, 2008), whose shifts were 0.25 to 0.6 V in size (Sivasubramani et al., VLSI Symposium 2007).", "limits": "There is no silicon channel, gate metal or fixed charge, and the layer was put at the interface by hand. The potentials have no explicit long-range electrostatics. PET-MAD's energies favour large dipoles more than r²SCAN's do, so it probably exaggerates differences between layers. The slab's free faces can set its gap. The melt's height is fixed by an assumed volume for each oxide, which the added thickness mostly repeats.", "note": "This is one small glass. Its step scatters from glass to glass by 0.6 to 1.2 V, depending on the layer, so only the mean of many is a prediction. A state's shares are as the DFT code divides it among the atoms, and another division would give other shares.", "zero_of_the_shifts": "The blank only adds HfO₂ to HfO₂, which should shift nothing, yet its vacuum step lies 0.26 ± 0.05 V from that of the stack with no layer, for an unknown cause. So the zero of these shifts is unsure by about that much, and those from the blank were mostly more negative than the measured ones.", "threshold_shift_of_all_cells_V": {"mean": -1.178, "standard_error": 0.075, "cells": 127, "mean_from_the_stack_with_no_layer": -0.917}, "r2SCAN": {"vacuum_step_hafnia_less_silica_eV": 1.131, "slab_gap_eV": 2.958, "highest_filled_state_shares": {"Si": 0.0, "O": 0.94, "Hf": 0.04, "Ca": 0.01, "Sr": 0.01}, "lowest_empty_state_shares": {"Si": 0.22, "O": 0.7, "Hf": 0.0, "Ca": 0.05, "Sr": 0.02}, "threshold_shift_V": -2.639, "largest_force_left_eV_per_angstrom": 0.091, "dopants": {"Ca": {"effective_coordination_number": 4.37, "oxygen_bond_angstrom": 2.318, "share_of_its_oxygens_on_Si": 0.84, "share_of_its_oxygens_on_Hf": 0.21}, "Sr": {"effective_coordination_number": 4.96, "oxygen_bond_angstrom": 2.539, "share_of_its_oxygens_on_Si": 0.75, "share_of_its_oxygens_on_Hf": 0.3}}, "Si_O_Si_bridges": 41, "oxygens_on_one_Si": 14, "O_O_bonds": 0}, "structure_from_the_learned_potentials": {"cell_angstrom": [10.5, 10.5, 29.0], "elements": "Si O O O O O O Si O Si O O Si O Si Si O O O O O O O Si O Si Si Si O Si O O Si O Si O O O Si Si O O O O O O Si Si O O O O O O Si Si O O O O O Si Si O O O O Si O Si O Si O Hf Hf O Hf Hf Hf O O Hf Hf O O Hf Hf O Hf O O O O O O O Hf O Hf Hf O O O Hf O O O O O O Hf O O Hf O O O Hf O O O Hf O O O Hf O Hf O O O O O O O Hf Hf O Hf Hf O O O O Ca Ca O Sr Sr O Ca O Sr O O O Sr Ca O O", "tags": "0001010101010001011001101010100111000001011010011110001100101100101111101222212122212212112121222111122122112211111112222221122111212121122121111111111111111111", "positions_angstrom": [[4.192, 7.309, 6.349], [10.113, 2.678, 7.025], [5.676, 0.878, 5.227], [9.285, 4.876, 12.361], [7.445, 2.252, 6.733], [2.247, 9.179, 10.909], [2.158, 2.069, 6.504], [3.671, 8.619, 11.324], [2.629, 6.923, 6.122], [1.983, 2.067, 12.861], [1.363, 6.406, 8.45], [1.208, 0.58, 12.892], [7.486, 5.762, 8.683], [6.693, 7.176, 8.57], [5.198, 10.013, 6.046], [8.013, 0.318, 9.864], [8.448, 8.192, 6.483], [7.796, 5.351, 10.204], [10.104, 9.032, 13.113], [10.499, 6.681, 6.082], [5.989, 3.708, 5.359], [2.963, 4.784, 10.169], [1.283, 5.432, 13.043], [3.377, 1.341, 7.299], [8.944, 10.234, 11.143], [1.363, 6.176, 6.822], [5.91, 2.851, 15.538], [5.959, 2.256, 6.109], [6.856, 5.658, 12.627], [1.162, 3.162, 7.185], [6.44, 9.789, 7.067], [6.276, 2.946, 12.084], [0.775, 9.897, 13.932], [4.231, 9.158, 12.77], [8.837, 1.728, 7.33], [5.156, 6.067, 5.99], [8.263, 9.516, 8.886], [6.666, 4.734, 7.729], [5.213, 7.354, 9.187], [3.58, 8.473, 14.223], [4.788, 8.552, 5.443], [3.239, 7.018, 11.572], [5.088, 5.983, 10.051], [4.737, 2.256, 7.209], [6.561, 0.671, 10.382], [1.644, 3.34, 8.741], [6.424, 5.077, 6.135], [5.945, 4.272, 12.872], [5.808, 4.178, 14.478], [0.751, 2.96, 12.119], [3.995, 6.946, 14.326], [8.926, 6.031, 8.0], [8.643, 1.626, 8.937], [3.774, 10.405, 6.715], [0.362, 4.529, 12.117], [8.177, 5.859, 11.704], [4.245, 7.67, 7.947], [7.83, 5.786, 5.635], [4.904, 8.552, 10.256], [1.404, 4.589, 6.499], [7.381, 9.281, 13.146], [8.669, 9.035, 12.279], [8.938, 6.659, 6.489], [8.978, 0.225, 6.717], [7.374, 2.915, 16.249], [2.813, 1.052, 8.797], [1.946, 8.707, 13.94], [1.558, 4.932, 9.382], [0.458, 5.134, 10.542], [3.93, 5.64, 11.134], [8.737, 7.432, 11.695], [8.029, 9.513, 7.275], [5.941, 7.286, 17.872], [9.502, 1.594, 23.346], [4.255, 9.427, 22.245], [0.756, 7.988, 23.77], [6.003, 1.592, 23.347], [0.731, 3.209, 18.503], [9.502, 6.843, 23.345], [4.188, 9.667, 20.105], [2.504, 8.311, 21.953], [7.752, 9.43, 22.248], [2.504, 6.84, 23.342], [4.197, 4.478, 20.075], [0.75, 5.548, 23.712], [0.754, 4.177, 22.244], [9.461, 5.865, 19.6], [7.748, 5.55, 23.719], [2.499, 0.608, 19.635], [0.796, 9.68, 20.113], [7.754, 2.742, 23.772], [9.566, 1.97, 17.947], [6.004, 3.063, 21.957], [2.536, 9.814, 18.063], [7.755, 7.992, 23.773], [4.253, 7.988, 23.771], [7.752, 4.18, 22.247], [0.776, 4.438, 20.102], [7.746, 8.505, 18.261], [6.002, 0.612, 19.658], [7.798, 1.75, 19.796], [2.504, 3.06, 21.952], [4.251, 2.739, 23.771], [4.246, 8.478, 18.419], [7.749, 0.301, 23.721], [9.492, 0.341, 21.761], [5.9, 9.768, 18.196], [7.841, 8.956, 16.346], [0.756, 2.739, 23.77], [2.499, 0.336, 21.76], [2.506, 5.858, 19.584], [4.261, 6.996, 19.815], [2.469, 7.31, 18.032], [4.274, 3.209, 18.442], [0.741, 1.741, 19.911], [2.419, 4.522, 18.04], [9.536, 4.462, 18.141], [0.754, 9.427, 22.244], [9.502, 8.315, 21.957], [5.999, 0.34, 21.761], [0.75, 0.298, 23.714], [4.253, 4.178, 22.244], [2.5, 5.586, 21.759], [7.761, 4.459, 20.073], [5.946, 2.005, 18.206], [6.004, 6.84, 23.346], [5.998, 5.589, 21.759], [6.019, 5.884, 19.584], [6.008, 4.508, 18.168], [7.776, 9.723, 20.047], [4.254, 0.297, 23.716], [9.577, 7.311, 18.09], [6.004, 8.313, 21.958], [4.195, 1.716, 19.905], [9.491, 5.59, 21.76], [7.725, 3.205, 18.31], [9.495, 0.629, 19.651], [9.503, 3.064, 21.957], [2.504, 1.591, 23.344], [0.758, 8.421, 18.515], [4.253, 5.546, 23.715], [9.62, 9.817, 18.144], [7.72, 6.971, 19.751], [0.77, 6.963, 19.924], [8.924, 0.409, 16.248], [6.011, 0.618, 12.776], [4.423, 4.741, 12.347], [4.79, 2.365, 10.097], [3.098, 4.819, 14.964], [4.494, 3.163, 16.353], [0.981, 7.444, 12.042], [4.213, 9.255, 15.455], [6.365, 7.703, 15.135], [3.089, 1.819, 11.712], [0.447, 10.452, 15.356], [5.667, 1.468, 14.761], [3.252, 0.923, 15.965], [1.477, 0.684, 10.418], [2.387, 2.582, 14.292], [2.456, 2.029, 18.04]]}, "structure_after_r2SCAN": {"cell_angstrom": [10.5, 10.5, 29.0], "elements": "Si O O O O O O Si O Si O O Si O Si Si O O O O O O O Si O Si Si Si O Si O O Si O Si O O O Si Si O O O O O O Si Si O O O O O O Si Si O O O O O Si Si O O O O Si O Si O Si O Hf Hf O Hf Hf Hf O O Hf Hf O O Hf Hf O Hf O O O O O O O Hf O Hf Hf O O O Hf O O O O O O Hf O O Hf O O O Hf O O O Hf O O O Hf O Hf O O O O O O O Hf Hf O Hf Hf O O O O Ca Ca O Sr Sr O Ca O Sr O O O Sr Ca O O", "tags": "0001010101010001011001101010100111000001011010011110001100101100101111101222212122212212112121222111122122112211111112222221122111212121122121111111111111111111", "positions_angstrom": [[4.192, 7.309, 6.349], [10.113, 2.678, 7.025], [5.676, 0.878, 5.227], [9.23, 4.971, 12.378], [7.445, 2.252, 6.733], [2.21, 9.232, 10.819], [2.158, 2.069, 6.504], [3.633, 8.683, 11.257], [2.629, 6.923, 6.122], [1.93, 2.185, 12.823], [1.363, 6.406, 8.45], [1.168, 0.689, 12.852], [7.486, 5.762, 8.683], [6.693, 7.176, 8.57], [5.198, 10.013, 6.046], [7.997, 0.336, 9.857], [8.448, 8.192, 6.483], [7.815, 5.366, 10.191], [10.059, 9.14, 13.104], [10.499, 6.681, 6.082], [5.989, 3.708, 5.359], [2.901, 4.814, 10.197], [1.246, 5.532, 12.971], [3.377, 1.341, 7.299], [8.957, 10.295, 11.109], [1.363, 6.176, 6.822], [5.937, 3.076, 15.496], [5.959, 2.256, 6.109], [6.778, 5.8, 12.508], [1.162, 3.162, 7.185], [6.44, 9.789, 7.067], [6.236, 3.077, 12.006], [0.717, 10.033, 13.918], [4.165, 9.28, 12.681], [8.837, 1.728, 7.33], [5.156, 6.067, 5.99], [8.263, 9.516, 8.886], [6.666, 4.734, 7.729], [5.213, 7.354, 9.187], [3.537, 8.656, 14.17], [4.788, 8.552, 5.443], [3.194, 7.091, 11.522], [5.039, 5.982, 10.029], [4.737, 2.256, 7.209], [6.543, 0.711, 10.35], [1.644, 3.34, 8.741], [6.424, 5.077, 6.135], [5.915, 4.4, 12.817], [5.882, 4.362, 14.412], [0.671, 3.044, 12.101], [3.944, 7.133, 14.312], [8.926, 6.031, 8.0], [8.643, 1.626, 8.937], [3.774, 10.405, 6.715], [0.297, 4.613, 12.095], [8.15, 5.953, 11.68], [4.245, 7.67, 7.947], [7.83, 5.786, 5.635], [4.898, 8.572, 10.223], [1.404, 4.589, 6.499], [7.32, 9.386, 13.058], [8.64, 9.118, 12.257], [8.938, 6.659, 6.489], [8.978, 0.225, 6.717], [7.413, 3.154, 16.174], [2.813, 1.052, 8.797], [1.891, 8.85, 13.905], [1.514, 4.939, 9.392], [0.369, 5.142, 10.492], [3.872, 5.696, 11.132], [8.729, 7.516, 11.659], [8.029, 9.513, 7.275], [5.914, 7.724, 17.75], [9.483, 2.084, 23.229], [4.235, 9.918, 22.128], [0.736, 8.479, 23.652], [5.984, 2.083, 23.229], [0.718, 3.663, 18.411], [9.483, 7.334, 23.228], [4.168, 10.148, 19.99], [2.485, 8.801, 21.835], [7.733, 9.921, 22.131], [2.485, 7.331, 23.225], [4.184, 4.95, 19.935], [0.731, 6.038, 23.594], [0.734, 4.667, 22.126], [9.447, 6.335, 19.48], [7.729, 6.04, 23.601], [2.475, 1.069, 19.533], [0.776, 10.164, 19.973], [7.735, 3.233, 23.655], [9.573, 2.422, 17.847], [5.984, 3.553, 21.84], [2.537, 10.262, 17.946], [7.735, 8.482, 23.655], [4.234, 8.479, 23.654], [7.733, 4.67, 22.129], [0.774, 4.929, 19.968], [7.743, 8.977, 18.172], [5.983, 1.058, 19.559], [7.799, 2.219, 19.701], [2.484, 3.551, 21.834], [4.232, 3.23, 23.653], [4.226, 8.921, 18.34], [7.729, 0.791, 23.604], [9.472, 0.832, 21.644], [5.866, 10.22, 18.081], [7.797, 9.394, 16.24], [0.737, 3.229, 23.653], [2.48, 0.827, 21.643], [2.488, 6.319, 19.459], [4.246, 7.456, 19.714], [2.452, 7.758, 17.918], [4.261, 3.64, 18.35], [0.729, 2.226, 19.824], [2.414, 4.972, 17.877], [9.521, 4.921, 18.025], [0.735, 9.917, 22.127], [9.483, 8.805, 21.84], [5.979, 0.83, 21.643], [0.731, 0.788, 23.596], [4.234, 4.668, 22.126], [2.481, 6.076, 21.642], [7.735, 4.937, 19.943], [5.94, 2.461, 18.137], [5.984, 7.331, 23.228], [5.978, 6.08, 21.642], [6.004, 6.328, 19.458], [6.001, 4.956, 18.013], [7.751, 10.202, 19.928], [4.235, 0.788, 23.599], [9.562, 7.76, 17.958], [5.985, 8.804, 21.84], [4.165, 2.185, 19.798], [9.472, 6.08, 21.642], [7.728, 3.644, 18.232], [9.49, 1.095, 19.55], [9.484, 3.555, 21.84], [2.484, 2.082, 23.226], [0.735, 8.879, 18.388], [4.234, 6.037, 23.598], [9.569, 10.269, 18.041], [7.698, 7.441, 19.621], [0.75, 7.444, 19.797], [8.868, 0.868, 16.163], [5.978, 0.733, 12.823], [4.364, 4.832, 12.361], [4.767, 2.42, 10.103], [3.016, 5.023, 15.008], [4.502, 3.436, 16.251], [0.954, 7.558, 12.084], [4.177, 9.529, 15.328], [6.312, 7.966, 15.241], [3.019, 1.926, 11.658], [0.37, 10.632, 15.313], [5.697, 1.675, 14.744], [3.269, 1.203, 15.956], [1.433, 0.741, 10.419], [2.359, 2.747, 14.225], [2.43, 2.469, 17.927]]}, "run_times": ["melt and quench of 2 cells with the learned potential PET-MAD, 64 runs (160 atoms): 1,929 to 5,325 s each on 4 vCPUs (AMD EPYC, Intel Xeon).", "r²SCAN relaxation, 127 runs (160 atoms): 106 to 887 s each on 16 vCPUs (AMD EPYC, Intel Xeon).", "HSE06 single point, 4 runs (160 atoms): 398 to 723 s each on 16 vCPUs (AMD EPYC, Intel Xeon)."]}